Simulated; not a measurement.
{"formula": "C12H9Cl3N2Sn", "space_group": "P-1", "property": "electric field gradients and quadrupole couplings", "method": {"name": "r²SCAN+rVV10", "program": "dft", "known_error": "In our tests on 74 crystals, 83 quadrupole couplings of various elements lay typically 10% from the measured ones, and within 25% four times in five, though small ones can be far off."}, "notes": ["The gradients are for atoms at rest. Vzz is the tensor's principal value of largest size. A coupling is the size of eQVzz/h, for the isotope's tabulated quadrupole moment Q (Stone, IAEA, INDC(NDS)-0833, 2021). A site's number counts its element's sites in the structure's order.", "Spin–orbit coupling is left out, which can move the gradients at and beside Sn. In our tests it moved some heavy elements' by next to nothing, and Bi's in Bi₂Se₃ by over half.", "Our tests had no ²H, and no ¹⁴N in a molecule. Where water or a CH₃, NH₃ or NH₄ group turns, a measured coupling is an average, and can be far smaller."], "caution": "The crystal's structure or ground state is in some doubt; see the notes after the results.", "values": {"sites": {"N1": {"Vzz_1e21_V_per_m2": -11.0, "asymmetry": 0.31, "isotope": "14N", "quadrupole_coupling_size_MHz": 5.43, "highest_NQR_line_MHz": 4.49}, "N2": {"Vzz_1e21_V_per_m2": -6.8, "asymmetry": 0.16, "isotope": "14N", "quadrupole_coupling_size_MHz": 3.36, "highest_NQR_line_MHz": 2.66}, "H1": {"Vzz_1e21_V_per_m2": 2.81, "asymmetry": 0.06, "isotope": "2H", "quadrupole_coupling_size_MHz": 0.194, "highest_NQR_line_MHz": 0.149}, "H2": {"Vzz_1e21_V_per_m2": 2.88, "asymmetry": 0.06, "isotope": "2H", "quadrupole_coupling_size_MHz": 0.199, "highest_NQR_line_MHz": 0.152}, "H3": {"Vzz_1e21_V_per_m2": 2.83, "asymmetry": 0.05, "isotope": "2H", "quadrupole_coupling_size_MHz": 0.196, "highest_NQR_line_MHz": 0.149}, "H4": {"Vzz_1e21_V_per_m2": 2.81, "asymmetry": 0.04, "isotope": "2H", "quadrupole_coupling_size_MHz": 0.194, "highest_NQR_line_MHz": 0.147}, "H5": {"Vzz_1e21_V_per_m2": 2.84, "asymmetry": 0.05, "isotope": "2H", "quadrupole_coupling_size_MHz": 0.196, "highest_NQR_line_MHz": 0.15}, "H6": {"Vzz_1e21_V_per_m2": 2.86, "asymmetry": 0.05, "isotope": "2H", "quadrupole_coupling_size_MHz": 0.198, "highest_NQR_line_MHz": 0.151}, "H7": {"Vzz_1e21_V_per_m2": 2.88, "asymmetry": 0.08, "isotope": "2H", "quadrupole_coupling_size_MHz": 0.199, "highest_NQR_line_MHz": 0.153}, "H8": {"Vzz_1e21_V_per_m2": 2.87, "asymmetry": 0.07, "isotope": "2H", "quadrupole_coupling_size_MHz": 0.198, "highest_NQR_line_MHz": 0.152}, "H9": {"Vzz_1e21_V_per_m2": 2.88, "asymmetry": 0.05, "isotope": "2H", "quadrupole_coupling_size_MHz": 0.199, "highest_NQR_line_MHz": 0.152}, "Sn": {"Vzz_1e21_V_per_m2": -21.8, "asymmetry": 0.03}, "C1": {"Vzz_1e21_V_per_m2": 3.41, "asymmetry": 0.04}, "C2": {"Vzz_1e21_V_per_m2": 3.38, "asymmetry": 0.08}, "C3": {"Vzz_1e21_V_per_m2": 3.44, "asymmetry": 0.19}, "C4": {"Vzz_1e21_V_per_m2": 3.35, "asymmetry": 0.14}, "C5": {"Vzz_1e21_V_per_m2": -2.44, "asymmetry": 0.48}, "C6": {"Vzz_1e21_V_per_m2": 3.15, "asymmetry": 0.26}, "C7": {"Vzz_1e21_V_per_m2": -2.74, "asymmetry": 0.03}, "C8": {"Vzz_1e21_V_per_m2": 2.16, "asymmetry": 0.58}, "C9": {"Vzz_1e21_V_per_m2": 3.11, "asymmetry": 0.04}, "C10": {"Vzz_1e21_V_per_m2": 3.36, "asymmetry": 0.19}, "C11": {"Vzz_1e21_V_per_m2": 3.46, "asymmetry": 0.1}, "C12": {"Vzz_1e21_V_per_m2": 3.04, "asymmetry": 0.04}, "Cl1": {"Vzz_1e21_V_per_m2": 21.2, "asymmetry": 0.13, "Vzz_axis": "towards a neighbouring Sn", "isotope": "35Cl", "quadrupole_coupling_size_MHz": 41.9, "highest_NQR_line_MHz": 21.0}, "Cl2": {"Vzz_1e21_V_per_m2": 16.6, "asymmetry": 0.04, "Vzz_axis": "towards a neighbouring Sn", "isotope": "35Cl", "quadrupole_coupling_size_MHz": 32.8, "highest_NQR_line_MHz": 16.4}, "Cl3": {"Vzz_1e21_V_per_m2": 21.2, "asymmetry": 0.13, "Vzz_axis": "towards a neighbouring Sn", "isotope": "35Cl", "quadrupole_coupling_size_MHz": 42.0, "highest_NQR_line_MHz": 21.0}}}, "structure": {"cell": {"a": 6.956, "b": 9.368, "c": 11.663, "alpha": 106.27, "beta": 102.86, "gamma": 102.61}, "sites": [["N", "2i", 0.2482, 0.4177, 0.4013], ["N", "2i", 0.2476, 0.5573, 0.4298], ["H", "2i", 0.2148, -0.0149, 0.095], ["H", "2i", 0.2147, 0.1208, 0.9396], ["H", "2i", 0.232, 0.1312, 0.3133], ["H", "2i", 0.2453, 0.4318, 0.611], ["H", "2i", 0.2451, 0.4005, 0.0024], ["H", "2i", 0.2578, 0.5742, 0.8282], ["H", "2i", 0.2469, 0.8459, 0.5201], ["H", "2i", 0.2575, 0.9861, 0.7346], ["H", "2i", 0.2642, 0.8497, 0.8903], ["Sn", "2i", 0.291, 0.6633, 0.2675], ["C", "2i", 0.2227, 0.1072, 0.1218], ["C", "2i", 0.2236, 0.1833, 0.0351], ["C", "2i", 0.2331, 0.1874, 0.2437], ["C", "2i", 0.239, 0.3418, 0.0701], ["C", "2i", 0.2442, 0.3447, 0.2778], ["C", "2i", 0.2492, 0.553, 0.6396], ["C", "2i", 0.2485, 0.631, 0.553], ["C", "2i", 0.2493, 0.4219, 0.1915], ["C", "2i", 0.2547, 0.6328, 0.7601], ["C", "2i", 0.2489, 0.7864, 0.5873], ["C", "2i", 0.2585, 0.7889, 0.7951], ["C", "2i", 0.2542, 0.8649, 0.7084], ["Cl", "2i", 0.0202, 0.7739, 0.2769], ["Cl", "2i", 0.3617, 0.7351, 0.0947], ["Cl", "2i", 0.3966, 0.1696, 0.5829]], "relaxed_in": "r²SCAN+rVV10", "starting_structure": "a measured one from the Crystallography Open Database"}, "ground_state": {"method": "r²SCAN+rVV10", "program": "dft", "energy_above_hull_meV_per_atom": 290, "magnetic_order": "none"}, "notes_on_the_results": {"notes": ["By Löwdin's projections, Cl1's p orbital along the axis of Vzz holds 1.57 electrons, and the two across it 1.93 each on average; Cl2's p orbital along the axis of Vzz holds 1.63 electrons, and the two across it 1.94 each on average; Cl3's p orbital along the axis of Vzz holds 1.57 electrons, and the two across it 1.93 each on average. These counts move charge from anions to cations, so they compare only between sites with like neighbours, and to about 0.03 electron. In our tests such counts followed large changes of a gradient, but not always those of about 10%.", "The remaining notes are on the crystal's structure and ground state.", "In our tests on crystals of molecules, so narrow a gap in r²SCAN+rVV10 was typically 25 to 40% narrower than HSE06's, which may itself be too narrow."]}, "run_times": {"this_property": ["r²SCAN+rVV10 single point with electric field gradients (54 atoms, 72 k-points): 36 s on 16 vCPUs (Intel Xeon).", "r²SCAN+rVV10 single point (54 atoms, 72 k-points): 41 s on 16 vCPUs (AMD EPYC).", "Together these used 21 vCPU-minutes."]}}